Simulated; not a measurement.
{"formula": "LaRh2Zn9", "space_group": "I4_1/amd", "property": "Bader charges", "method": {"name": "r²SCAN, with Bader's analysis of the density", "program": "our DFT code", "known_error": "In our tests on over 100 crystals, our DFT code's and VASP's mean charges of an element differed by 0.01 e in the median, and by about 0.3 e at most, in perchlorates, where our DFT code's match a calculation with all the electrons."}, "notes": ["Sites are numbered by element in the order of the structure's list, and are given only where an element's atoms differ by 0.05 e or more.", "A Bader charge is not an oxidation state: in a salt it's usually smaller, and in an alloy it also counts how the atoms share the space.", "Our own script averages the atoms' charges, and gives any maximum of the density on a bond between two like atoms of a non-metal or metalloid to those atoms.", "Electrons between the atoms, as in an electride, count as an atom's unless the density has a maximum there."], "structure": {"origin_choice": 2, "cell": {"a": 10.478, "c": 6.911}, "sites": [["La", "4a", 0, 0.75, 0.125], ["Rh", "8d", 0, 0, 0.5], ["Zn", "4b", 0, 0.25, 0.375], ["Zn", "32i", 0.1228, 0.0427, 0.1854]], "relaxed_in": "r²SCAN", "starting_structure": "a calculated one from the Alexandria database"}, "values": {"mean_charges_e": {"La": 1.49, "Rh": -0.91, "Zn": 0.04}, "charges_of_unlike_sites_e": {"Zn1": 0.24, "Zn2": 0.01}, "mean_basin_volumes_Å3": {"La": 22.4, "Rh": 19.0, "Zn": 14.4}}, "ground_state": {"method": "r²SCAN", "program": "our DFT code", "energy_above_hull_meV_per_atom": 10, "magnetic_order": "none"}, "run_times": {"this_property": ["Our DFT code, r²SCAN single point with Bader charges (24 atoms, 256 k-points): 38 s on 16 vCPUs (Intel Xeon)."]}}